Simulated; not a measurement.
{"fragment": "Al(CH3)2Cl2", "formula": "AlC2H6Cl2", "face": "θ-CuAl₂(001)", "about": "Part of a network of reactions for the thermal atomic layer deposition of CuAl2 on itself. The slab was cut from the crystal at rev-vdW-DF2's lattice (a = 6.044, c = 4.870 Å), and is 7.1 Å thick, with its lowest 55% of atoms held and Al outermost. In rev-vdW-DF2 it had the lowest surface energy of 29 endings of 9 low-index faces that aren't polar, each in its smallest cell, at chemical potentials midway between those of the film's equilibria with its two neighbouring solids. In rev-vdW-DF2's tests of this slab with Cl, CO and an adatom, a finer k-mesh than the energies' moved an energy of adsorption by up to 0.07 eV (5.8%), a wider cell (where the site was the same) by 0.02 eV (1.8%), and more held layers by 0.10 eV (8.0%), where the percentages are of those energies' mean size. The film is taken to be this form of the crystal, though it may grow in another, or be amorphous.", "method": "Plane-wave PAW DFT. rev-vdW-DF2 made the structures and vibrations, from starts that learned potentials proposed, and r²SCAN+rVV10, optB88-vdW and RPBE are single points on those structures. optB88-vdW is close kin to rev-vdW-DF2, so their agreement shows little, and RPBE has no dispersion, so it binds large fragments too weakly. A star marks what is adsorbed. Each fragment is alone in its cell on a clean face, where a film that grows is crowded and rough. Energies are electronic, with no zero-point energy unless they say so. The slab is Al64Cu24, with its lowest 48 atoms held, in a cell of 1.46 nm² by 27.5 Å, with a dipole correction. Its k-mesh is 3×3 for structures and 3×3 for energies, which are extrapolated from a Gaussian smearing of 0.2 eV. Each energy had a search for lower electronic states. rev-vdW-DF2's also tested for a magnet, and the other methods have spin only where it found one. Free molecules and solids were relaxed in rev-vdW-DF2 too, in cells and meshes of their own, and each method has one cutoff for them and the slab. Atoms count as bonded within 1.22 times the sum of their covalent radii plus 0.1 Å, and hollows of different stacking aren't told apart. Wavenumbers are with the slab held still, so by the reduced mass the stretch of a bond to one of its atoms is too low, by up to about half where that atom is much the lighter.", "search": "The learned potential PET-MAD relaxed 112 starts, which were made by docking it at random sites. It then tried 96 changes to the lowest. Another learned potential relaxed 144 more starts. DFT relaxed 5 of the proposed structures.", "known_errors": ["Against 9 binding energies of H, O and small molecules on Ru, Rh and Ir, derived from measurements, the mean absolute error was 0.33 eV (29% of the mean size) in rev-vdW-DF2, 0.49 (43%) in r²SCAN+rVV10, 0.33 (29%) in optB88-vdW and 0.29 (25%) in RPBE. In rev-vdW-DF2, all of them were too strong. RPBE's error is mostly that of NH₃ and two alkanes, which it binds too weakly or not at all. In rev-vdW-DF2, 7 differences between them of over 0.2 eV (0.61 on average) were 25% off, and 100% had the right sign. So rev-vdW-DF2 missed our pass mark (0.2 eV and 25%, with differences under 50% off and 85% right in sign). Trends between faces are barely tested. No measured case had a halogen, a precursor or a large ligand, or was on Mo or a compound.", "In all 26 whole reactions that were checked against tabulated enthalpies (of metal halides, carbonyls and RuO₄), all four methods put the way from the gaseous precursor to the film too far uphill, by a mean 1.6 to 1.9 eV a molecule (47% to 57% of the mean size). Their spread doesn't show this error, and how it's shared among the steps is unknown.", "A random 75 early fragments were searched again, about three times as hard and from another seed. In rev-vdW-DF2 that found a state over 0.1 eV lower (3% of a mean formation energy) in 6 of them, by at most 0.8 eV. The larger ones among them had had about 50 to 65 starts on PET-MAD, where later ones have 112."], "first_starts_that_became_something_else_on_PET-MAD": {"Al(CH3)2Cl* + Cl*": 28, "Al(CH3)Cl2* + CH3*": 15}, "formation_energy_eV": {"reaction": "Al(solid) + 2 CH4(g) + 2 HCl(g) → Al(CH3)2Cl2* + 2 H2(g)", "rev-vdW-DF2": -2.82, "r²SCAN+rVV10": -2.91, "optB88-vdW": -3.19, "RPBE": -1.55, "range": "1.64 eV, 63% of their mean size (0.37 eV without RPBE)", "signs": "agree"}, "in_rev-vdW-DF2": {"bonded": "Al to 2 Al; Cl to 1 Al (×2)", "bonds_to_the_slab_Å": {"Al1–Al(s)": [2.86, 2.86], "Cl10–Al(s)": [2.26], "Cl11–Al(s)": [2.26]}, "own_bonds_Å": {"Al1–C2": 1.99, "Al1–C6": 1.99, "Al1–Cl10": 2.58, "Al1–Cl11": 2.58}, "bader_charge_e": -1.18, "bader_charges_e": {"Al1": 1.95, "C2": -0.69, "C6": -0.69, "Cl10": -0.86, "Cl11": -0.87}, "work_function_eV": {"clean": 4.06, "with_it": 4.43}, "largest_move_of_a_slab_atom_Å": 0.22, "poses_and_their_eV_above_it_on_the_structures_mesh": [["Cl to 1 Al (×2)", -0.01], ["Al to 2 Al; Cl to 1 Al (×2)", 0.0], ["Al to 2 Al; C to 1 Al; Cl to 1 Al (×2)", 0.02]], "structure_Å": "Al1 0.00 0.00 2.50; C2 -1.28 1.29 3.30; H3 -1.17 1.19 4.40; H4 -1.07 2.33 3.04; H5 -2.33 1.06 3.06; C6 1.28 -1.28 3.31; H7 1.16 -1.19 4.40; H8 2.33 -1.06 3.07; H9 1.07 -2.33 3.05; Cl10 -1.83 -1.83 2.45; Cl11 1.83 1.83 2.45; Al(s) 0.96 -0.96 -0.02; Al(s) -0.96 0.96 -0.02; Al(s) -2.06 -2.06 0.21; Al(s) 2.06 2.06 0.21"}, "doubts": ["Some of these results are doubtful; see the notes after them."], "notes_on_the_results": {"doubts": ["In DFT 1 of its 5 starts didn't stay whole, and the lowest of those became Al(CH3)2Cl* + Cl*, so this minimum may be a high and short-lived one, whose energy is no guide to how strongly the face binds it."]}, "run_times": ["a search for a fragment's poses with the learned potential PET-MAD (99 atoms): 632 s on 16 vCPUs (AMD EPYC).", "relaxations with a learned potential, and not DFT (99 atoms): 15 s on one shared H100.", "rev-vdW-DF2 relaxation of a slab, 6 runs (88 to 99 atoms): 45 to 477 s each on 16 vCPUs (AMD EPYC).", "rev-vdW-DF2 single point on a slab, with a search for lower electronic states, 4 runs (88 to 99 atoms): 40 to 590 s each on 16 vCPUs (AMD EPYC).", "r²SCAN+rVV10 single point on a slab, with a search for lower electronic states, 2 runs (88 to 99 atoms): 124 to 246 s each on 16 vCPUs (AMD EPYC).", "optB88-vdW single point on a slab, with a search for lower electronic states, 2 runs (88 to 99 atoms): 56 to 88 s each on 16 vCPUs (AMD EPYC).", "RPBE single point on a slab, with a search for lower electronic states, 2 runs (88 to 99 atoms): 32 to 93 s each on 16 vCPUs (AMD EPYC).", "rev-vdW-DF2 force constants of an adsorbate by finite differences in the DFT code, 2 runs (99 atoms): 1,026 to 1,325 s each on 16 vCPUs (AMD EPYC)."]}